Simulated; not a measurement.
{"material": "amorphous SiO₂/largely crystalline HfO₂ with an oxide layer of 75% Sn and 25% Na", "family": "dipole layers between amorphous silica and largely crystalline hafnia", "design": {"dopant": "Na", "codopant": "Sn", "share": 75}, "added_cations_1e14_per_cm2": {"Na": 1.81, "Sn": 5.44}, "method": "Learned potentials made this structure. NEP89 quenched the two films, and PET-MAD relaxed them, and then, with every mass set to 25 u, melted the middle of the stack at 5000 K, held it at 3200 K for 4.5 ps, cooled it to 1400 K in 9 ps and then to 100 K, and relaxed it. r²SCAN at 500 eV (PAW, Γ point, dipole correction) then relaxed it for up to 12 steps, towards 0.12 eV/Å. Atoms tagged 0 stayed where the potentials put them, and those tagged 2 moved as one body. The undoped stacks' and crystalline oxides' values were calculated beforehand in the DFT code, with the same PAW files. A threshold shift is the vacuum step of a blank, which is the same stack with a layer of HfO₂, less this stack's.", "check_against_measurements": "This method missed its check: for six elements, differences between mean shifts were 0.32 V off, where 0.25 was allowed and predicting no change gives 0.44. That supports a large change's direction, and not its size. The other quantities are unchecked. No measured shift was compared for Na. No measured shift was compared for Sn.", "limits": "There is no silicon channel, gate metal or fixed charge, and the layer was put at the interface by hand. The potentials have no explicit long-range electrostatics. PET-MAD's energies favour large dipoles more than r²SCAN's do, so it probably exaggerates differences between layers. The slab's free faces can set its gap. The melt's height is fixed by an assumed volume for each oxide, which the added thickness mostly repeats.", "note": "This is one small glass. Its step scatters from glass to glass by 0.6 to 1.2 V, depending on the layer, so only the mean of many is a prediction. A state's shares are as the DFT code divides it among the atoms, and another division would give other shares.", "zero_of_the_shifts": "The blank only adds HfO₂ to HfO₂, which should shift nothing, yet its vacuum step lies 0.26 ± 0.05 V from that of the stack with no layer, for an unknown cause. So the zero of these shifts is unsure by about that much, and those from the blank were mostly more negative than the measured ones.", "threshold_shift_of_all_cells_V": {"mean": -0.454, "standard_error": 0.077, "cells": 123, "mean_from_the_stack_with_no_layer": -0.196}, "r2SCAN": {"vacuum_step_hafnia_less_silica_eV": -1.015, "slab_gap_eV": 2.335, "highest_filled_state_shares": {"Si": 0.0, "O": 0.94, "Hf": 0.05, "Sn": 0.0, "Na": 0.0}, "lowest_empty_state_shares": {"Si": 0.04, "O": 0.53, "Hf": 0.01, "Sn": 0.41, "Na": 0.0}, "threshold_shift_V": -0.902, "largest_force_left_eV_per_angstrom": 0.109, "dopants": {"Na": {"effective_coordination_number": 3.34, "oxygen_bond_angstrom": 2.345, "share_of_its_oxygens_on_Si": 0.5, "share_of_its_oxygens_on_Hf": 0.67}, "Sn": {"effective_coordination_number": 5.07, "oxygen_bond_angstrom": 2.032, "share_of_its_oxygens_on_Si": 0.38, "share_of_its_oxygens_on_Hf": 0.54}}, "Si_O_Si_bridges": 40, "oxygens_on_one_Si": 16, "O_O_bonds": 0}, "structure_from_the_learned_potentials": {"cell_angstrom": [10.5, 10.5, 29.0], "elements": "Si Si O O Si O Si O O O O O Si O O O Si O O O O Si O O Si O O O O O Si O O O O O O Si O O Si O O O Si O O O O O O Si O Si O O O Si O Si Si O Si Si Si Si Si O Si O Si O O O O Hf O Hf O O Hf O O Hf Hf Hf O Hf Hf O Hf O O O O O O O O Hf Hf O O O Hf Hf O Hf O O O O O Hf O O Hf Hf O O O Hf O O O O O Hf O O O Hf Hf O O O O Hf Hf Hf O O O O Sn Na Sn Na O O Sn Sn O Sn O Sn O O O O O O O O O", "tags": "111011001010100101001111001110011000111011100111001000000111101000000110222122221111121121111222212122212212221121122211112111211122212211212121111111111111111111111", "positions_angstrom": [[8.627, 7.523, 14.489], [6.336, 5.678, 15.373], [9.208, 7.635, 10.186], [8.092, 8.083, 7.843], [0.158, 2.533, 9.14], [8.958, 7.667, 12.86], [3.524, 4.917, 7.868], [3.116, 3.634, 6.924], [2.201, 10.182, 10.622], [4.098, 6.416, 5.377], [5.621, 2.577, 11.782], [0.769, 2.7, 5.947], [3.408, 2.646, 15.348], [2.774, 8.664, 6.346], [2.64, 6.227, 7.509], [7.645, 1.8, 9.861], [5.498, 5.743, 6.009], [0.564, 3.706, 10.198], [1.29, 6.825, 5.421], [4.812, 10.078, 5.941], [3.841, 8.04, 10.138], [4.861, 3.023, 10.435], [7.713, 6.152, 14.63], [4.973, 10.247, 10.717], [6.309, 0.128, 6.135], [5.06, 5.32, 7.515], [7.834, 8.776, 15.084], [6.302, 6.769, 10.322], [2.991, 4.728, 9.368], [6.863, 2.955, 7.578], [2.055, 2.389, 6.904], [5.054, 1.999, 9.197], [5.316, 8.226, 12.275], [10.346, 6.828, 7.762], [1.585, 2.335, 8.462], [8.13, 5.674, 8.856], [3.602, 3.894, 16.357], [0.724, 0.281, 11.132], [7.725, 2.332, 13.525], [6.619, 6.899, 5.953], [2.095, 4.142, 10.597], [10.422, 1.148, 9.958], [7.526, 9.438, 11.438], [3.594, 10.123, 8.376], [2.75, 7.057, 6.116], [7.926, 4.636, 11.235], [5.76, 4.304, 9.885], [10.236, 9.546, 11.502], [6.418, 1.572, 5.376], [9.166, 7.465, 5.521], [1.873, 4.955, 11.945], [3.431, 10.082, 6.769], [10.021, 4.987, 6.01], [7.791, 7.989, 6.235], [2.642, 0.963, 6.406], [6.151, 4.342, 5.401], [6.517, 0.387, 7.72], [4.918, 7.191, 11.066], [1.569, 9.074, 17.662], [3.626, 9.678, 9.945], [5.968, 9.688, 11.919], [9.66, 3.036, 7.931], [7.032, 5.334, 10.038], [9.029, 7.041, 8.682], [10.364, 6.546, 6.151], [6.956, 3.012, 5.945], [6.589, 1.735, 8.605], [8.534, 3.008, 5.548], [9.867, 3.431, 6.356], [3.336, 3.105, 11.081], [8.936, 8.582, 11.498], [7.341, 9.453, 5.682], [6.061, 7.498, 23.618], [8.454, 9.247, 21.611], [3.254, 0.497, 23.566], [8.333, 9.196, 19.504], [5.732, 2.248, 21.807], [9.871, 0.494, 22.096], [6.061, 0.498, 23.619], [3.204, 9.248, 21.609], [8.503, 5.863, 19.48], [6.729, 2.548, 18.569], [9.227, 3.955, 19.878], [3.019, 2.327, 19.558], [0.256, 7.357, 17.135], [7.205, 9.247, 23.196], [4.46, 7.725, 19.86], [8.45, 2.097, 19.441], [4.619, 7.498, 22.092], [4.999, 5.629, 14.408], [2.934, 9.137, 19.491], [4.367, 4.002, 19.921], [9.636, 7.577, 20.012], [5.732, 5.747, 21.806], [3.203, 2.248, 21.609], [0.812, 0.494, 23.622], [3.203, 5.751, 21.61], [6.665, 5.47, 18.693], [8.502, 3.998, 23.57], [5.786, 7.38, 18.353], [1.957, 5.744, 23.197], [6.061, 3.998, 23.62], [0.482, 9.246, 21.809], [1.907, 0.564, 19.411], [7.206, 5.747, 23.197], [1.957, 2.245, 23.196], [9.39, 6.173, 17.762], [7.206, 2.246, 23.197], [0.811, 3.995, 23.624], [3.252, 3.997, 23.565], [6.872, 9.318, 17.879], [4.185, 9.648, 17.837], [8.453, 2.248, 21.612], [3.486, 6.128, 16.049], [1.989, 2.712, 14.546], [3.253, 7.498, 23.568], [9.869, 7.495, 22.097], [4.62, 3.998, 22.092], [4.434, 0.469, 20.014], [5.8, 6.835, 16.392], [1.808, 3.878, 19.356], [2.72, 5.65, 19.416], [0.481, 5.745, 21.81], [2.436, 5.699, 14.368], [1.9, 7.44, 19.677], [9.164, 1.331, 17.646], [0.481, 2.246, 21.812], [5.699, 0.612, 18.415], [4.229, 5.796, 18.041], [1.541, 0.985, 16.576], [0.813, 7.495, 23.621], [1.958, 9.244, 23.196], [9.869, 3.995, 22.098], [4.075, 1.14, 15.558], [8.502, 7.498, 23.571], [8.503, 0.496, 23.569], [7.2, 0.432, 19.787], [0.404, 0.287, 18.09], [4.621, 0.499, 22.094], [3.577, 4.714, 13.146], [5.732, 9.248, 21.806], [9.764, 0.418, 19.941], [8.453, 5.749, 21.612], [9.524, 9.214, 17.659], [7.558, 2.746, 11.632], [3.207, 8.229, 13.478], [5.425, 3.988, 17.974], [0.334, 5.683, 13.458], [9.622, 0.453, 14.953], [2.074, 9.932, 14.405], [2.962, 9.919, 16.207], [5.997, 1.64, 14.384], [6.408, 4.251, 16.164], [0.899, 1.01, 14.417], [4.298, 5.914, 11.769], [8.295, 10.301, 16.274], [1.814, 6.141, 17.287], [3.415, 8.039, 15.722], [0.837, 1.238, 12.413], [5.822, 0.07, 13.233], [10.08, 7.291, 15.229], [6.636, 0.925, 16.144], [4.493, 3.002, 14.081], [4.323, 2.162, 18.046], [7.188, 7.571, 19.745]]}, "structure_after_r2SCAN": {"cell_angstrom": [10.5, 10.5, 29.0], "elements": "Si Si O O Si O Si O O O O O Si O O O Si O O O O Si O O Si O O O O O Si O O O O O O Si O O Si O O O Si O O O O O O Si O Si O O O Si O Si Si O Si Si Si Si Si O Si O Si O O O O Hf O Hf O O Hf O O Hf Hf Hf O Hf Hf O Hf O O O O O O O O Hf Hf O O O Hf Hf O Hf O O O O O Hf O O Hf Hf O O O Hf O O O O O Hf O O O Hf Hf O O O O Hf Hf Hf O O O O Sn Na Sn Na O O Sn Sn O Sn O Sn O O O O O O O O O", "tags": "111011001010100101001111001110011000111011100111001000000111101000000110222122221111121121111222212122212212221121122211112111211122212211212121111111111111111111111", "positions_angstrom": [[8.907, 7.588, 14.39], [6.607, 5.736, 15.174], [9.278, 7.677, 10.142], [8.092, 8.083, 7.843], [0.165, 2.558, 9.135], [9.134, 7.708, 12.767], [3.524, 4.917, 7.868], [3.116, 3.634, 6.924], [2.241, 10.209, 10.591], [4.098, 6.416, 5.377], [5.723, 2.556, 11.726], [0.769, 2.7, 5.947], [3.661, 2.757, 15.244], [2.774, 8.664, 6.346], [2.64, 6.227, 7.509], [7.685, 1.775, 9.813], [5.498, 5.743, 6.009], [0.588, 3.713, 10.205], [1.29, 6.825, 5.421], [4.812, 10.078, 5.941], [3.878, 8.071, 10.113], [4.91, 3.027, 10.424], [8.032, 6.194, 14.524], [5.019, 10.267, 10.705], [6.309, 0.128, 6.135], [5.06, 5.32, 7.515], [8.127, 8.841, 14.996], [6.34, 6.796, 10.294], [2.985, 4.719, 9.362], [6.863, 2.955, 7.578], [2.055, 2.389, 6.904], [5.06, 2.006, 9.18], [5.359, 8.247, 12.246], [10.346, 6.828, 7.762], [1.585, 2.335, 8.462], [8.13, 5.674, 8.856], [3.8, 4.011, 16.232], [0.781, 0.338, 11.075], [7.901, 2.32, 13.423], [6.619, 6.899, 5.953], [2.126, 4.131, 10.615], [10.416, 1.17, 9.928], [7.584, 9.434, 11.389], [3.594, 10.123, 8.376], [2.75, 7.057, 6.116], [7.931, 4.649, 11.222], [5.765, 4.325, 9.865], [10.293, 9.626, 11.473], [6.418, 1.572, 5.376], [9.166, 7.465, 5.521], [1.923, 4.927, 11.973], [3.431, 10.082, 6.769], [10.021, 4.987, 6.01], [7.791, 7.989, 6.235], [2.642, 0.963, 6.406], [6.151, 4.342, 5.401], [6.517, 0.387, 7.72], [4.959, 7.23, 11.029], [1.944, 9.189, 17.488], [3.667, 9.703, 9.94], [6.034, 9.696, 11.888], [9.66, 3.036, 7.931], [7.037, 5.346, 10.033], [9.029, 7.041, 8.682], [10.364, 6.546, 6.151], [6.956, 3.012, 5.945], [6.589, 1.735, 8.605], [8.534, 3.008, 5.548], [9.867, 3.431, 6.356], [3.4, 3.12, 11.085], [9.02, 8.634, 11.439], [7.341, 9.453, 5.682], [6.534, 7.618, 23.395], [8.927, 9.367, 21.388], [3.727, 0.617, 23.342], [8.733, 9.287, 19.306], [6.205, 2.368, 21.584], [10.344, 0.614, 21.873], [6.534, 0.618, 23.395], [3.677, 9.368, 21.386], [8.92, 5.954, 19.266], [7.141, 2.665, 18.38], [9.65, 4.06, 19.65], [3.434, 2.446, 19.354], [0.597, 7.463, 16.994], [7.678, 9.367, 22.972], [4.914, 7.877, 19.64], [8.863, 2.21, 19.232], [5.092, 7.618, 21.868], [5.271, 5.684, 14.218], [3.367, 9.275, 19.291], [4.805, 4.115, 19.712], [10.09, 7.686, 19.74], [6.205, 5.867, 21.583], [3.676, 2.369, 21.386], [1.285, 0.614, 23.398], [3.676, 5.871, 21.386], [7.086, 5.572, 18.469], [8.975, 4.118, 23.347], [6.211, 7.478, 18.157], [2.43, 5.865, 22.973], [6.534, 4.119, 23.397], [0.955, 9.366, 21.585], [2.325, 0.707, 19.178], [7.679, 5.867, 22.974], [2.43, 2.365, 22.973], [9.763, 6.21, 17.523], [7.679, 2.366, 22.974], [1.284, 4.116, 23.401], [3.725, 4.117, 23.341], [7.254, 9.39, 17.71], [4.559, 9.786, 17.597], [8.926, 2.368, 21.389], [3.823, 6.242, 15.91], [2.281, 2.844, 14.356], [3.726, 7.618, 23.344], [10.342, 7.615, 21.874], [5.093, 4.118, 21.869], [4.857, 0.584, 19.792], [6.096, 6.911, 16.184], [2.23, 4.004, 19.21], [3.123, 5.786, 19.252], [0.954, 5.865, 21.586], [2.67, 5.829, 14.29], [2.349, 7.591, 19.542], [9.538, 1.41, 17.425], [0.954, 2.366, 21.588], [6.114, 0.72, 18.201], [4.623, 5.918, 17.882], [1.863, 1.111, 16.351], [1.286, 7.615, 23.398], [2.431, 9.364, 22.972], [10.342, 4.115, 21.874], [4.345, 1.247, 15.424], [8.975, 7.618, 23.348], [8.976, 0.616, 23.346], [7.627, 0.542, 19.567], [0.79, 0.388, 17.901], [5.094, 0.619, 21.87], [3.708, 4.734, 13.088], [6.204, 9.368, 21.582], [10.193, 0.539, 19.724], [8.926, 5.869, 21.388], [9.902, 9.31, 17.452], [7.66, 2.732, 11.553], [3.089, 8.142, 13.294], [5.826, 4.097, 17.818], [0.49, 5.509, 13.627], [9.916, 0.531, 14.735], [2.378, 10.056, 14.212], [3.297, 10.002, 15.999], [6.189, 1.68, 14.304], [6.676, 4.308, 15.969], [1.196, 1.122, 14.26], [4.304, 5.944, 11.671], [8.644, 10.402, 16.099], [2.18, 6.286, 17.181], [3.697, 8.135, 15.508], [0.968, 1.361, 12.294], [5.964, 0.088, 13.198], [10.391, 7.391, 15.085], [6.946, 0.98, 16.023], [4.765, 3.11, 14.008], [4.739, 2.285, 17.831], [7.62, 7.649, 19.555]]}, "run_times": ["melt and quench of 2 cells with the learned potential PET-MAD, 64 runs (165 atoms): 2,116 to 9,102 s each on 4 vCPUs (AMD EPYC, Intel Xeon).", "r²SCAN relaxation, 128 runs (165 atoms): 138 to 1,027 s each on 16 vCPUs (AMD EPYC, Intel Xeon).", "HSE06 single point, 4 runs (165 atoms): 750 to 912 s each on 16 vCPUs (Intel Xeon)."]}